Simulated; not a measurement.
{"material": "Al0.75Sc0.25N with O on 6.25% of the anion sites and compensating vacancies on 2.08% of the cation sites, as a (0001) film at -1% biaxial strain", "wanted": "its permittivity, stiffness and piezoelectric constants", "series": ["Al0.75Sc0.25N with 3 O on anion sites and 1 cation vacancy, in a cell of 48 formula units, as a film: the strain changes"], "method": "Plane-wave PAW DFT in our DFT code, at 0 K, in a neutral periodic cell of 48 formula units, Al35Sc12N45O3, with a smooth cutoff centred at 570 eV (510 in HSE06). Structures were searched with the learned potential PET-MAD, and relaxed on the forces of r²SCAN+rVV10. The cations are in one fixed quasi-random arrangement. Vacancies and guest anions are on the lowest sites that a search of the stress-free phase found. The film is a bulk cell with no surfaces, whose plane is held at this strain from the same composition's stress-free wurtzite phase (positive is tensile). Its height is free. Values in r²SCAN, PBEsol and LDA are each relaxed again in that functional, on its own lattice. Gaps are between the last filled and the first empty level on four k-points that include Γ, after a search for lower electronic states, and HSE06's are on the r²SCAN+rVV10 structures. Optical permittivities and Born charges are by perturbation theory, on k-points that our DFT code refines. The ions' harmonic response, the stiffness and the Berry phases are by finite differences on the k-point (¼, ¼, ¼).", "definitions": "Permittivities are relative and at fixed strain, stiffnesses are at fixed field, and piezoelectric constants are the proper ones. All are those of one domain, with no part from moving walls, hopping defects or a change of phase. Axis 3 is c, from a cation to the anion that it bonds along c, and the tensors are averaged about it. d33f = e33/C33 and e31f = e31 − e33·C13/C33 are a clamped film's, kt² = e33²/(e33² + ε₀·ε33·C33), and the sound speed is the longitudinal one at open circuit. Stiffnesses are the slopes of the stress in the strained state, and C13 is that of σ3. The effective polar frequency is that at which one vibration with all the Born charges' strength would give the ions' part of the permittivity. The shifts are means along axis 3, for a field or a strain along it, and linearity is tested only there. Coordinations are Hoppe's effective ones.", "known_errors": ["Mean errors of r²SCAN+rVV10 against measurements at room temperature, with marks that were set beforehand: undoped wurtzites' stiffness, 5% on 15 values (mark 10%); undoped wurtzites' piezoelectric constants, 17% on 6 values (mark 20%); undoped wurtzites' static permittivity, 8% on 5 values (mark 15%); AlScN's stiffness, 5% on 14 values (mark 10%) and 8% on 6 changes with doping (mark 50%); AlScN's piezoelectric constants e, 10% on 11 values (mark 20%) and 22% on 2 changes with doping (mark 50%); AlScN's piezoelectric constants d, 13% on 7 values (mark 30%); d33 in wurtzite alloys other than AlScN, 57% on 4 values (mark 30%), which misses; their gain in d33, 37% on 6 changes with doping (mark 50%); AlN alloys' coupling, 36% on 7 values (mark 30%) and 65% on 2 changes with doping (mark 50%), which misses; AlN alloys' sound speed, 6% on 5 values (mark 7%) and 20% on 3 changes with doping (mark 50%); AlN alloys' static permittivity, 19% on 8 values (mark 20%); wurtzites' optical permittivity, 12% on 11 values (mark 10%) and 37% on 5 changes with doping (mark 50%), which misses.", "For AlN and its alloys alone, the sizes were off by these amounts: static permittivity −35 to +15% (9 values); constants e −13 to +24% (14 values); constants d −22 to +28% (9 values); coupling −4 to +94% (7 values); stiffness −16 to +14% (19 values); optical permittivity −6 to −3% (3 values).", "Most alloys' measured values are films' or resonators', and laboratories differ by up to about half, so that error may not all be the method's. Strained films, GaN's piezoelectric constants and hosts other than AlN, GaN and ZnO weren't checked against measurements.", "Against denser k-meshes, in three alloys, the semilocal permittivities, stiffnesses and e33 moved by 0.2% at most, and the shears' e by under 2%.", "In 8 polar cells VASP, along our DFT code's patterns of shifts, differed on average by 12.6% in the ions' part of ε33, 1.2% in e33 and 0.3% in C33.", "In 12 nitride alloys, the standard deviation between two or three quasi-random arrangements was 0 to 8% in e33, 1 to 12% in d33f and 0 to 5% in ε33."], "phases": {"wurtzite": {"static_permittivity_33": {"r²SCAN+rVV10": 11.14, "r²SCAN": 11.17, "PBEsol": 11.89, "LDA": 11.65}, "static_permittivity_11": {"r²SCAN+rVV10": 8.74, "r²SCAN": 8.76, "PBEsol": 9.27, "LDA": 9.09}, "optical_permittivity_33": {"r²SCAN+rVV10": 4.81, "r²SCAN": 4.79, "PBEsol": 5.24, "LDA": 5.18}, "optical_permittivity_11": {"r²SCAN+rVV10": 4.65, "r²SCAN": 4.63, "PBEsol": 5.04, "LDA": 4.99}, "e33_C_per_m2": {"r²SCAN+rVV10": 1.8, "r²SCAN": 1.74, "PBEsol": 1.89, "LDA": 1.99}, "e31_C_per_m2": {"r²SCAN+rVV10": -0.71, "r²SCAN": -0.69, "PBEsol": -0.72, "LDA": -0.75}, "e15_C_per_m2": {"r²SCAN+rVV10": -0.33, "r²SCAN": -0.32, "PBEsol": -0.34, "LDA": -0.36}, "d33f_pm_per_V": {"r²SCAN+rVV10": 6.56, "r²SCAN": 6.29, "PBEsol": 7.51, "LDA": 7.65}, "e31f_C_per_m2": {"r²SCAN+rVV10": -1.52, "r²SCAN": -1.45, "PBEsol": -1.63, "LDA": -1.74}, "thickness_coupling_kt2_percent": {"r²SCAN+rVV10": 10.7, "r²SCAN": 10.0, "PBEsol": 11.9, "LDA": 12.8}, "C33_GPa": {"r²SCAN+rVV10": 275, "r²SCAN": 276, "PBEsol": 251, "LDA": 259}, "C11_GPa": {"r²SCAN+rVV10": 328, "r²SCAN": 327, "PBEsol": 307, "LDA": 321}, "C12_GPa": {"r²SCAN+rVV10": 155, "r²SCAN": 152, "PBEsol": 150, "LDA": 159}, "C13_GPa": {"r²SCAN+rVV10": 123, "r²SCAN": 121, "PBEsol": 121, "LDA": 129}, "C44_GPa": {"r²SCAN+rVV10": 94, "r²SCAN": 95, "PBEsol": 87, "LDA": 91}, "sound_speed_along_c_km_per_s": {"r²SCAN+rVV10": 9.56, "r²SCAN": 9.57, "PBEsol": 9.22, "LDA": 9.31}, "gap_eV": {"r²SCAN+rVV10": 3.78, "r²SCAN": 3.79, "PBEsol": 3.31, "LDA": 3.3, "HSE06": 4.66}, "lattice_constants_A": {"r²SCAN+rVV10": [3.189, 5.047], "r²SCAN": [3.193, 5.058], "PBEsol": [3.196, 5.044], "LDA": [3.171, 4.998]}, "what_explains_them_in_r²SCAN+rVV10": {"c_over_a": 1.583, "mean_u": 0.3889, "least_and_most_buckling_of_a_column_A": [0.08, 0.67], "volume_per_cation_site_A3": 22.23, "density_g_per_cm3": 3.365, "by_element": {"Al": {"coordination": 4.0, "bond_A": 1.887, "bader_charge_e": 2.5, "born_charge_11_33_e": [2.6, 2.7], "shift_against_N_pm_per_MV_per_cm": 0.23, "shift_against_N_pm_per_percent_of_strain": 0.85}, "Sc": {"coordination": 4.1, "bond_A": 2.064, "bader_charge_e": 1.9, "born_charge_11_33_e": [3.02, 3.24], "shift_against_N_pm_per_MV_per_cm": 0.4, "shift_against_N_pm_per_percent_of_strain": 2.0}, "N": {"coordination": 3.8, "bond_A": 1.919, "bader_charge_e": -2.34, "born_charge_11_33_e": [-2.69, -2.77]}, "O": {"coordination": 2.8, "bond_A": 1.869, "bader_charge_e": -1.59, "born_charge_11_33_e": [-2.03, -2.82], "shift_against_N_pm_per_MV_per_cm": 0.08, "shift_against_N_pm_per_percent_of_strain": -0.16}}, "mean_stress_in_the_plane_GPa": -3.6, "vacancies'_and_guest_anions'_sites": [{"what": "cation vacancy", "bonded_sites": ["N", "O", "O", "O"]}, {"what": "O", "bonded_sites": ["Al", "Al", "Al", "vacancy"], "nearest_vacancy_A": 1.9}, {"what": "O", "bonded_sites": ["Al", "Sc", "Sc", "vacancy"], "nearest_vacancy_A": 1.9}, {"what": "O", "bonded_sites": ["Al", "Sc", "Sc", "vacancy"], "nearest_vacancy_A": 1.9}], "effective_polar_frequency_11_33_per_cm": [634, 531], "ions'_part_of_the_permittivity_33": {"linear": 6.34, "between fields of ±1 MV/cm": 6.33}, "with_the_ions_clamped": {"e33_C_per_m2": -0.54, "C33_GPa": 402}, "ions'_part_of_e33_C_per_m2": {"linear": 2.34, "between strains of ±0.5%": 2.35}}}}, "changes": {"from": "Al0.75Sc0.25N with O on 6.25% of the anion sites and compensating vacancies on 2.08% of the cation sites, as a (0001) film at 0% biaxial strain", "the wurtzite phase's static permittivity along c": {"r²SCAN+rVV10": -0.38, "r²SCAN": -0.37, "PBEsol": -0.44, "LDA": -0.43, "methods_agree_on_the_sign": "yes"}, "the wurtzite phase's e33, in C/m²": {"r²SCAN+rVV10": -0.25, "r²SCAN": -0.24, "PBEsol": -0.26, "LDA": -0.27, "methods_agree_on_the_sign": "yes"}, "the wurtzite phase's d33 with its plane clamped, in pm/V": {"r²SCAN+rVV10": -1.62, "r²SCAN": -1.53, "PBEsol": -1.95, "LDA": -2.01, "methods_agree_on_the_sign": "yes"}, "the wurtzite phase's thickness coupling kt², in %": {"r²SCAN+rVV10": -3.4, "r²SCAN": -3.1, "PBEsol": -3.8, "LDA": -4.1, "methods_agree_on_the_sign": "yes"}, "the wurtzite phase's C33, in GPa": {"r²SCAN+rVV10": 24, "r²SCAN": 23, "PBEsol": 24, "LDA": 25, "methods_agree_on_the_sign": "yes"}}, "r²SCAN+rVV10_structure_of_the_wurtzite_phase": {"cell_A": [[9.567, 0.0, 0.0], [0.0, 11.047, 0.0], [0.0, 0.0, 10.094]], "fractional_positions": {"Al": "0.9989 0.0016 0.0007; 0.1553 0.2507 0.0015; 0.9982 0.1633 0.2510; 0.1636 0.4141 0.2543; 0.9932 0.0002 0.5020; 0.1507 0.2509 0.5021; 0.9919 0.1667 0.7524; 0.1534 0.4137 0.7486; 0.9968 0.4979 0.9977; 0.0039 0.6688 0.2516; 0.1577 0.9182 0.2555; 0.9924 0.4981 0.5055; 0.1548 0.7526 0.5062; 0.9913 0.6641 0.7480; 0.1586 0.9185 0.7483; 0.3287 0.1750 0.2616; 0.5049 0.4107 0.2677; 0.5091 0.2459 0.5013; 0.5067 0.7527 0.9940; 0.5063 0.9203 0.2560; 0.5124 0.7519 0.5071; 0.5061 0.9150 0.7466; 0.8335 0.2488 0.0002; 0.6689 0.1615 0.2581; 0.6748 0.9972 0.5035; 0.8329 0.2491 0.5044; 0.6733 0.1647 0.7488; 0.8358 0.4162 0.7540; 0.6707 0.5041 0.9978; 0.8407 0.7486 0.9992; 0.8382 0.9178 0.2537; 0.6775 0.5018 0.5080; 0.8347 0.7495 0.5015; 0.6783 0.6711 0.7531; 0.8395 0.9147 0.7484", "Sc": "0.1656 0.7469 0.9906; 0.3320 0.0036 0.0062; 0.4994 0.2647 0.0051; 0.3323 0.9947 0.4844; 0.3260 0.1649 0.7375; 0.5038 0.4181 0.7360; 0.3340 0.6700 0.2555; 0.3260 0.4914 0.4798; 0.3336 0.6683 0.7313; 0.6750 0.9988 0.9955; 0.8375 0.4132 0.2456; 0.6680 0.6693 0.2419", "N": "0.9999 0.0019 0.1904; 0.1613 0.2505 0.1910; 0.9937 0.1624 0.4401; 0.1369 0.4069 0.4390; 0.9974 0.0045 0.6901; 0.1436 0.2541 0.6883; 0.9948 0.1655 0.9422; 0.0161 0.5081 0.1824; 0.1582 0.7585 0.1948; 0.9974 0.6623 0.4425; 0.1453 0.9110 0.4412; 0.9955 0.5007 0.6938; 0.1459 0.7558 0.6959; 0.9887 0.6547 0.9337; 0.1569 0.9248 0.9354; 0.3314 0.0043 0.2232; 0.5014 0.2461 0.2120; 0.3280 0.1842 0.4523; 0.5234 0.4097 0.4583; 0.3325 0.9821 0.6928; 0.5131 0.2388 0.6877; 0.3207 0.1809 0.9437; 0.3359 0.4874 0.2528; 0.4989 0.7667 0.1790; 0.3334 0.6846 0.4688; 0.5201 0.9101 0.4418; 0.3139 0.4887 0.6906; 0.5221 0.7538 0.6921; 0.5012 0.9112 0.9324; 0.6704 0.9992 0.2023; 0.8321 0.2351 0.1882; 0.6719 0.1613 0.4463; 0.8324 0.4140 0.4509; 0.6737 0.9990 0.6955; 0.8323 0.2516 0.6935; 0.6729 0.1750 0.9351; 0.8328 0.4149 0.9477; 0.6535 0.4909 0.1828; 0.8488 0.7568 0.1873; 0.6708 0.6641 0.4479; 0.8350 0.9136 0.4431; 0.6855 0.5107 0.6947; 0.8363 0.7528 0.6897; 0.6723 0.6689 0.9464; 0.8504 0.9076 0.9355", "O": "0.1340 0.4021 0.9309; 0.5230 0.4291 0.9325; 0.3508 0.6820 0.9343"}}, "run_times": ["one phase's search with PET-MAD, and its r²SCAN+rVV10 relaxations in our DFT code, 2 runs (95 atoms): 926 to 4,198 s each on 4 vCPUs (AMD EPYC).", "one phase's r²SCAN+rVV10 relaxations in our DFT code as a clamped film, with starts and steps from PET-MAD (95 atoms): 137 s on 8 vCPUs (Intel Xeon).", "r²SCAN+rVV10 relaxations and responses to fields and strains, for 1 phase, in our DFT code (95 atoms): 998 s on 16 vCPUs (AMD EPYC 9755).", "the phases relaxed again in r²SCAN, in our DFT code, with steps from PET-MAD (95 atoms): 95 s on 8 vCPUs (Intel Xeon).", "r²SCAN relaxations and responses to fields and strains, for 1 phase, in our DFT code (95 atoms): 1,156 s on 16 vCPUs (Intel Xeon).", "the phases relaxed again in PBEsol, in our DFT code, with steps from PET-MAD (95 atoms): 118 s on 8 vCPUs (Intel Xeon).", "PBEsol relaxations and responses to fields and strains, for 1 phase, in our DFT code (95 atoms): 610 s on 16 vCPUs (Intel Xeon).", "the phases relaxed again in LDA, in our DFT code, with steps from PET-MAD (95 atoms): 80 s on 8 vCPUs (Intel Xeon).", "LDA relaxations and responses to fields and strains, for 1 phase, in our DFT code (95 atoms): 263 s on 16 vCPUs (Intel Xeon).", "HSE06 single points in our DFT code, with a search for lower electronic states (95 atoms): 125 s on 16 vCPUs (Intel Xeon)."]}